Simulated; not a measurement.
{"formula": "Na2RaP2", "space_group": "I4/mmm", "property": "refractive index and optical absorption", "method": {"name": "r²SCAN+rVV10 by independent particles, moved to HSE06's gap, without excitons, local fields, phonons or spin–orbit coupling", "program": "dft", "known_error": "In our tests on 54 crystals with direct gaps over 1.2 eV, it missed the refractive index measured below the gap by 3% on average, while Abbe numbers were about a quarter too high, and absorption near the edge was often only half the measured."}, "notes": ["Local fields, which are strong in a molecule or a molecular ion, would lower the index most along its bonds, and can halve the birefringence.", "Coordinates of k are in the reciprocal axes of the conventional cell.", "The remaining notes are on the crystal's structure and ground state.", "Nearly all the compounds of Ra from which the hull is built are copies of like elements' compounds, so a missing competing phase is likelier than usual."], "caution": "The crystal's structure or ground state is in some doubt; see the notes after the results.", "values": {"refractive_index_at_long_wavelengths": 2.76, "electronic_permittivity": 7.63, "refractive_index_at_589_nm": 2.75, "refractive_index_at_589_nm_by_polarisation": {"across c": 2.78, "along c": 3.03}, "birefringence_at_long_wavelengths": 0.314, "birefringence_at_589_nm": 0.257, "abbe_number": null, "onset_of_direct_absorption_at_1_per_μm_eV": 1.15, "onset_above_band_gap_eV": 0.25, "onset_of_direct_absorption_at_10_per_μm_eV": 1.98, "direct_absorption_at_589_nm_per_μm": 17, "efficiency_of_an_ideal_solar_cell_0.5_μm_thick_by_direct_absorption_percent": 23.2}, "structure": {"cell": {"a": 4.678, "c": 11.582}, "sites": [["Na", "4d", 0, 0.5, 0.25], ["Ra", "2a", 0, 0, 0], ["P", "4e", 0, 0, 0.4009]], "relaxed_in": "r²SCAN+rVV10", "starting_structure": "a guess, made by putting other elements into another crystal's structure, with its cell estimated from like compounds, by learned potentials and a fit to DFT's volumes"}, "ground_state": {"method": "r²SCAN+rVV10", "program": "dft", "energy_above_hull_meV_per_atom": 18, "magnetic_order": "none"}, "notes_on_the_results": {"notes": ["Every transition is moved up by 0.37 eV, which makes the least direct gap 1.15 eV, as in HSE06. The band gap in HSE06 is 0.90 eV, and without phonons nothing is absorbed between the two.", "The transition across r²SCAN+rVV10's least direct gap, at a point near k = (0, 0, 0.89), is weak: its Kane energy 2|p|²/m is 0.76 eV, as a mean over polarisations (1.1 across c and 0.00 along c). That is summed over the 2 transitions within about 0.03 eV of the lowest. The first transition at that point whose mean Kane energy is 1 eV or more lies 2.12 eV higher.", "Some polarisation reaches 1 per μm at 1.15 eV, and at 1.32 eV all of them do, a spread of 0.17 eV. By axis, it is first reached at 1.15 eV across c and 1.32 eV along c.", "Up to 8 eV, the mean ε₂, smoothed by 0.1 eV, has peaks of 3.2 at 1.6 eV, 3.9 at 2.1 eV and 14 at 4.6 eV.", "Light of 589 nm lies above the direct gap, so the index there is the real part of a complex one, which we haven't tested and which can change fast with the wavelength. The mean index doesn't rise from 656 nm to 486, where it is 2.91 and 2.64, so it has no Abbe number.", "Sunlight (AM1.5G) offers 52.1 mA/cm² above the band gap of 0.90 eV, of which a film 500 nm thick on a mirror, with no reflection at its front, absorbs 41.8 by direct transitions. With only the radiative loss of a perfect absorber with that gap, a film's efficiency would be 23.2%.", "The onsets share the error of HSE06's gap. In our tests on 27 semiconductors to which it gave under 1 eV, HSE06 missed the measured gap by 0.2 eV on average.", "The remaining notes are on the crystal's structure and ground state.", "At its size, the gap in r²SCAN+rVV10 is typically 20 to 40% too narrow, by our tests, and can be under half the real one."]}, "run_times": {"this_property": ["HSE06 single point with band energies (5 atoms, 147 k-points, bands at 8 k-points): 6 s on 16 vCPUs (AMD EPYC).", "r²SCAN+rVV10 single point with independent-particle optics, 2 runs (5 atoms, 243 k-points): 14 s (1 k-point for the optics, 14 empty bands) and 2.0 min (29 empty bands, k·p interpolation between the k-points) on 4 vCPUs (Intel Xeon).", "Together these used 10 vCPU-minutes."]}}